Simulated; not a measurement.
{"formula": "Cd4TeSe3", "space_group": "R3m", "property": "point defect", "of": {"defect": "interstitial Te"}, "method": {"name": "HSE06 supercell at one k-point, with the atoms held where r²SCAN+rVV10 left them after a search in PBEsol, and corrected for its size", "program": "VASP 6.6.1, with our DFT code for the band gap and the permittivities, and pydefect 0.10.1 for the correction", "known_error": "This sort of defect wasn't checked systematically, but donors' levels deeper than 0.1 eV were 0.3 eV from measured ones on average, and anion vacancies' 0.5 eV."}, "notes": ["Only its likeliest places were calculated, so a lower one may have been missed. Only the nearest neighbours are listed, so longer bonds may be left out.", "The remaining notes are on the crystal's structure and ground state.", "The ground state's two gaps alone don't show whether spin–orbit coupling has inverted the bands.", "With spin–orbit coupling a gap in r²SCAN+rVV10 is usually too narrow, unless the bands are inverted, so it needn't be nearer the real one than the gap without."], "caution": "Some of these results are doubtful; see the notes after them.", "structure": {"cell": {"a": 4.388, "c": 42.991}, "sites": [["Cd", "3a", 0, 0, 0], ["Cd", "3a", 0, 0, 0.2419], ["Cd", "3a", 0, 0, 0.4943], ["Cd", "3a", 0, 0, 0.747], ["Te", "3a", 0, 0, 0.3074], ["Se", "3a", 0, 0, 0.0612], ["Se", "3a", 0, 0, 0.5559], ["Se", "3a", 0, 0, 0.8085]], "relaxed_in": "r²SCAN+rVV10", "starting_structure": "a calculated one from the Alexandria database"}, "values": {"host_band_gap_eV": 0.92, "stable_charges": [2, 0], "transition_levels": [{"charges": "+2/0", "above_valence_band_eV": 0.07, "below_conduction_band_eV": 0.85}]}, "ground_state": {"method": "r²SCAN+rVV10", "program": "our DFT code", "energy_above_hull_meV_per_atom": 14, "magnetic_order": "none"}, "notes_on_the_results": {"notes": ["Charges from +2 to −2 were calculated, in a supercell of 56 atoms whose images lie 11.6 Å apart. There, at one mean-value k-point, away from Γ, VASP relaxed 22 defect structures with PBEsol, and then, with r²SCAN+rVV10, the best at each charge that the defect held. A relaxation stops, often at its first step in the second functional, once it is predicted to gain under 4 meV more in the first or 8 meV in the second, and that gain is counted. One that runs out of steps may have up to 50 meV left. The size correction (after Kumagai and Oba) uses a static permittivity of 9.8 to 10.0 by axis, from our DFT code's perturbation theory with r²SCAN. That functional gives this crystal a direct gap of only 0.53 eV, so the permittivity is a rough one, from a coarse k-mesh that avoids the points of high symmetry.", "VASP then ran HSE06 on three of the defect's structures and on the perfect cell, with the atoms held. Those are the states that were stable in r²SCAN or might become so, and the hybrid hasn't tested any other charge. The valence-band top is the perfect cell's highest level, moved by r²SCAN's step from its k-point to the true top, and the gap of 0.9 eV is HSE06's by our DFT code. These values leave out spin–orbit coupling, which narrows the ground state's gap by 0.26 eV.", "As the Fermi level rises through the gap, the defect's charge goes from +2 to 0. (+2/0) lies 0.07 eV above the valence-band top and 0.85 eV below the conduction-band bottom. It takes more than one electron at once (negative U), and there the charge +1 lies 0.25 eV higher. No negative state was found to be stable in the gap.", "Counting from the valence-band top, the study from r²SCAN+rVV10's energies, in the same gap, has no level in the gap.", "At a charge of 0, it has 1 Se at 2.57 Å and 3 Cd at 2.78 to 3.05 Å, and one Se atom has moved 1.4 Å away from it. At a charge of +2, it has 3 Te at 2.74 to 3.09 Å and 3 Cd at 2.90 to 3.33 Å, and one Te atom has moved 0.8 Å away from it.", "That near the valence-band top, and at so high a charge, (+2/0) may not lie in the gap at all, given the error of the correction for the cell's size.", "The remaining notes are on the crystal's structure and ground state.", "Another structure of this formula, one from the Materials Project in space group Pmm2, lies 6 meV per atom below the crystal.", "In r²SCAN+rVV10, a gap as narrow as this crystal's is often half the real one, or less."]}, "run_times": {"this_property": ["Our DFT code, r²SCAN single point, 2 runs (8 atoms): 10 s (49 k-points) and 12 s (196 k-points) on 4 vCPUs (AMD EPYC).", "Our DFT code, r²SCAN single point with band energies, 3 runs (8 atoms): from 11 s (100 k-points, bands at 4 k-points) to 22 s (98 k-points, bands at 59 k-points) on 4 vCPUs (AMD EPYC), summing to 45 s.", "Our DFT code, HSE06 single point (8 atoms, 100 k-points): 40 min on 16 vCPUs (AMD EPYC).", "Our DFT code, r²SCAN DFPT permittivity and Born charges with their ground state (8 atoms, 49 k-points): 7.3 min on 4 vCPUs (AMD EPYC).", "Our DFT code, r²SCAN DFPT Γ-point phonons with their ground state (8 atoms, 49 k-points): 9.7 min on 16 vCPUs (AMD EPYC).", "pydefect, finite-size charge corrections, 19 runs: 2 to 3 s each on 4 vCPUs, summing to 42 s.", "Its runs, timed or not, include those on the perfect crystal, and the semilocal search for the defect's structures."]}}